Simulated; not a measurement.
{"formula": "SrIrPtGa2", "space_group": "P4/nmm", "property": "orbital make-up of the electronic states", "method": {"name": "r²SCAN, with Löwdin's projections of the states", "program": "our DFT code", "known_error": "In our tests on 61 crystals, our DFT code and VASP agreed within 0.05 eV on a centre and 1 point on a share nine times in ten, but another choice of orbitals often changes a share by 10 to 60% of itself, and typically moves a centre by 0.1 eV, or by 0.3 for an early metal's d and 0.7 for a metal's p."}, "notes": ["Our DFT code projects the states on free atoms' orbitals, made orthogonal by Löwdin's method, and our own script averages over energy, so counts and shares are approximate.", "A shell's centre is the mean energy of the middle 80% of its filled states, over all its element's atoms, and its marks are the means around their 10% and 90% points. Its count includes its share of the bonds, so a formally empty shell has one too.", "Energies are from the Fermi level, and states are counted down to −12 eV, or −17 for Ga 4s and Ga 4p. A shell may have gaps between its marks, so its centre is a mean and needn't be a level. Weight in a distant band can pull a mark far out, and the centre too.", "Densities of states are of both spins, and are converged to about 5%, except beside narrow peaks and in dips. Those at the Fermi level are averaged over about 0.1 eV, so beside a steep edge they take in its tail.", "The rest of the states lies in shells that aren't named, such as most elements' outer s, or in no orbital, as between the atoms. Most metals' empty p shells aren't projected on, so their neighbours' counts and shares take in part of that weight.", "The empty d shell of Sr is projected on for the shares, and not for the counts.", "The d shell of Sr is wide enough to take in part of the neighbours' states, so its weight at the Fermi level can be too high.", "These states are calculated without spin–orbit coupling, which would split Ir 5d and Pt 5d."], "caution": "The crystal's structure or ground state is in some doubt; see the notes after the results.", "values": {"filled_shells": {"Ir 5d": {"electrons_per_atom": 8.3, "centre_eV": -2.49, "lower_mark_eV": -4.3, "upper_mark_eV": -1.3}, "Pt 5d": {"electrons_per_atom": 9.1, "centre_eV": -3.59, "lower_mark_eV": -5.3, "upper_mark_eV": -2.2}, "Ga 4s": {"electrons_per_atom": 1.3, "centre_eV": -6.94, "lower_mark_eV": -9.0, "upper_mark_eV": -2.2}, "Ga 4p": {"electrons_per_atom": 2.2, "centre_eV": -3.47, "lower_mark_eV": -6.5, "upper_mark_eV": -0.7}}, "states_at_the_fermi_level_per_eV_per_atom": 0.5, "mean_states_per_eV_per_atom_in_ranges_from_the_fermi_level": {"−1.5 to 0 eV": 0.38, "−0.3 to 0 eV": 0.41, "0 to 0.3 eV": 0.5, "0 to 1.5 eV": 0.49}, "shares_at_the_fermi_level_percent": {"Ga 4p": 31, "Pt 5d": 22, "Ir 5d": 18, "Sr 4d": 12, "Ga 4s": 5, "the rest": 11}, "states_at_the_fermi_level_per_eV_per_atom_of_its_element": {"Sr 4d": 0.31, "Ir 5d": 0.45, "Pt 5d": 0.54, "Ga 4s": 0.067, "Ga 4p": 0.39}}, "structure": {"origin_choice": 2, "cell": {"a": 4.334, "c": 10.282}, "sites": [["Sr", "2c", 0.25, 0.25, 0.2501], ["Ir", "2c", 0.25, 0.25, 0.6274], ["Pt", "2a", 0.75, 0.25, 0], ["Ga", "2b", 0.75, 0.25, 0.5], ["Ga", "2c", 0.25, 0.25, 0.87]], "relaxed_in": "r²SCAN", "starting_structure": "a calculated one from the Open Quantum Materials Database"}, "ground_state": {"method": "r²SCAN", "program": "our DFT code", "energy_above_hull_meV_per_atom": 47, "magnetic_order": "none"}, "notes_on_the_results": {"notes": ["Within 1.5 eV of the Fermi level the density of states, per eV and atom and averaged over about 0.1 eV, is highest (0.62) at −1.45 eV. Within 1.5 eV of the Fermi level it is lowest (0.22) at −0.80 eV.", "The remaining notes are on the crystal's structure and ground state.", "Another structure of this formula, one from OQMD in space group P4/nmm too but with its atoms arranged differently, lies 42 meV per atom below the crystal."]}, "run_times": {"this_property": ["Our DFT code, r²SCAN single point with density of states, 2 runs (10 atoms, 256 k-points, 1,575-point k-mesh for the density of states): 19 to 47 s each on 16 vCPUs.", "Of these, the runs added for the analysis of the shells (methods run: r²SCAN) used 13 vCPU-minutes.", "Of these, the runs added for the analysis of the Fermi level (methods run: r²SCAN) used 5.1 vCPU-minutes.", "A calculation may also rest on runs that weren't added for it."]}}